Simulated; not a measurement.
{"formula": "Mg5AgAu2", "space_group": "Pbam", "property": "electric field gradients and quadrupole couplings", "method": {"name": "r²SCAN", "program": "dft", "known_error": "These runs use's own PAW data, which differ from the ground state's."}, "notes": ["The gradients are for atoms at rest. Vzz is the tensor's principal value of largest size. A coupling is the size of eQVzz/h, for the isotope's tabulated quadrupole moment Q (Stone, IAEA, INDC(NDS)-0833, 2021). A site's number counts its element's sites in the structure's order.", "Spin–orbit coupling is left out, which can move the gradients at and beside Au. In our tests it moved some heavy elements' by next to nothing, and Bi's in Bi₂Se₃ by over half."], "caution": "Some of these results are doubtful; see the notes after them.", "structure": {"cell": {"a": 5.832, "b": 11.327, "c": 4.468}, "sites": [["Mg", "2a", 0, 0, 0], ["Mg", "4g", 0.1072, 0.2634, 0], ["Mg", "4h", 0.1788, 0.6129, 0.5], ["Ag", "2c", 0, 0.5, 0], ["Au", "4h", 0.1607, 0.8648, 0.5]], "relaxed_in": "r²SCAN", "starting_structure": "a calculated one from the Alexandria database"}, "values": {"sites": {"Mg1": {"Vzz_1e21_V_per_m2": -0.63, "asymmetry": 0.72, "isotope": "25Mg", "quadrupole_coupling_size_MHz": 3.04, "highest_NQR_line_MHz": 0.843}, "Mg2": {"Vzz_1e21_V_per_m2": 0.14, "asymmetry": 0.29, "isotope": "25Mg", "quadrupole_coupling_size_MHz": 0.673, "highest_NQR_line_MHz": 0.199}, "Mg3": {"Vzz_1e21_V_per_m2": 0.15, "asymmetry": 0.67, "isotope": "25Mg", "quadrupole_coupling_size_MHz": 0.707, "highest_NQR_line_MHz": 0.197}, "Ag": {"Vzz_1e21_V_per_m2": -2.41, "asymmetry": 0.14}, "Au": {"Vzz_1e21_V_per_m2": -4.44, "asymmetry": 0.69, "Vzz_axis": "along c", "isotope": "197Au", "quadrupole_coupling_size_MHz": 58.7, "highest_NQR_line_MHz": 31.6}}}, "ground_state": {"method": "r²SCAN", "program": "dft", "energy_above_hull_meV_per_atom": 45, "magnetic_order": "none"}, "notes_on_the_results": {"notes": ["At Au, a coarser mesh of k-points changes the gradient by 5%.", "By Löwdin's projections in the DFT code, Au's d orbitals hold 9.83 electrons, and dxy + dx²−y² − (dxz + dyz)/2 − dz² is +0.01, with z along the axis of Vzz. These counts move charge from anions to cations, so they compare only between sites with like neighbours, and to about 0.03 electron. A positive imbalance makes Vzz more positive, but uneven p orbitals, which aren't counted, often outweigh it.", "The gradient at Au is less sure than the known error says. Those of linear gold(I) were 11 to 38% too small, and those of square-planar gold(III) up to 1.9 mm/s off, most of all where the measured one is near zero.", "At Mg1, Mg2, Mg3 and Ag, a coarser mesh of k-points may change the gradient by up to a quarter, or by 0.04 × 10²¹ V/m² where it is small."]}, "run_times": {"this_property": ["r²SCAN single point with electric field gradients (16 atoms, 640 k-points): 3.0 min on 4 vCPUs (Intel Xeon).", "r²SCAN single point with electric field gradients on a coarser k-mesh as a check (16 atoms, 288 k-points): 66 s on 4 vCPUs (Intel Xeon).", "r²SCAN single point (16 atoms, 288 k-points): 17 s on 16 vCPUs (AMD EPYC).", "Together these used 21 vCPU-minutes."]}}